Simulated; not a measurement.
{"formula": "La2NiO4", "space_group": "I4/mmm", "property": "pair of antisites", "of": {"defect": "La and Ni on each other's sites", "charge": 0}, "method": {"name": "r²SCAN+U (U = 2.4 eV on Ni) supercell, relaxed in a fixed cell", "program": "dft", "known_error": "It wasn't checked against measurement; in our tests larger cells changed it by up to 0.52 eV, and may change it by more where the two atoms aren't neighbours or leave their sites."}, "notes": ["Only the neutral defect was calculated, though in a crystal with a gap a charged one may cost less.", "The remaining notes are on the crystal's structure and ground state.", "A measured crystal that otherwise matches it is reported with a distortion to a lower symmetry, which the calculated one lacks.", "A real form can lie above another if it is made at high pressure or temperature. DFT can also misrank two forms, as r²SCAN puts rutile above anatase, and hcp Co above bcc.", "In our tests on oxides of divalent Mn or Ni, the gap in r²SCAN with a U was mostly too narrow, by up to 1.8 eV.", "r²SCAN+U can choose the wrong magnetic order, or give one to a crystal that really has none."], "caution": "The crystal's structure or ground state is in some doubt; see the notes after the results.", "structure": {"cell": {"a": 3.887, "c": 12.508}, "sites": [["La", "4e", 0, 0, 0.3637], ["Ni", "2a", 0, 0, 0], ["O", "4c", 0, 0.5, 0], ["O", "4e", 0, 0, 0.1775]], "relaxed_in": "r²SCAN+U (U = 2.4 eV on Ni)", "starting_structure": "a calculated one from the Materials Project"}, "values": {"energy_to_exchange_two_nearby_atoms_eV": null}, "ground_state": {"method": "r²SCAN+U", "program": "dft", "energy_above_hull_meV_per_atom": 16, "magnetic_order": "antiferromagnetic"}, "notes_on_the_results": {"notes": ["Its energy isn't settled. The crystal itself has a lower form, into which the defect lets it relax. With both atoms back on their own sites, the supercell of 84 atoms relaxes to 4 meV per atom under the crystal, or 0.34 eV in all. There O has moved furthest, by 0.24 Å, and to within 0.1 Å the space group is Cmce. In a supercell of 84 atoms that repeats every 11.0 Å, the calculation gave 4.62 eV for the exchange of La–Ni (3.23 Å). The swap is set against the supercell relaxed without it, which lies 0.34 eV under the undistorted crystal. A lone swap's energy in this crystal may be very different, so nothing here counts as a value. A learned potential (PET-OMat) finds the crystal itself ready to distort, as DFT does, so DFT started from the undistorted crystal. Other minima weren't looked for, and one may be lower.", "The remaining notes are on the crystal's structure and ground state.", "Another structure of this formula, a measured one (COD 1006044) in space group Cmce, lies 6 meV per atom below the crystal."]}, "run_times": {"this_property": ["The learned potential PET-OMat, relaxations of a supercell with an antisite pair (84 atoms, 1 defect position): 50 s on 16 vCPUs (AMD EPYC).", "r²SCAN+U relaxation in a fixed cell, 2 runs (84 atoms, 8 k-points, spin-polarised): 93 s (5 steps) and 5.6 min (12 steps) on 16 vCPUs (AMD EPYC).", "r²SCAN+U single point, 3 runs (84 atoms, spin-polarised): from 72 s (8 k-points) to 2.2 min (16 k-points) on 16 vCPUs (AMD EPYC), summing to 5.0 min.", "r²SCAN+U single point, 2 runs (14 atoms, spin-polarised): 7 s (48 k-points) and 9 s (96 k-points) on 4 vCPUs (AMD EPYC).", "Together these used 3.5 vCPU-hours.", "Its runs, timed or not, include those on the perfect crystal."]}}